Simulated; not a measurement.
{"series": "The size of Al on a site of Co in metals", "what_changes": "the host", "about": "These values are gathered from the members' own records, and the series may have further members that aren't given here. A pair of members is compared in the methods that have both. The methods disagree on it if two put it in opposite orders, each by more than any stated margin, and it's otherwise too close to tell if one is within that margin. Signs are counted likewise. A percentage is null where the mean size is within the margin. Agreement between methods doesn't show that they're right.", "quantities": [{"quantity": "the relaxation volume, in Å³", "methods_and_checks": ["Plane-wave PAW DFT, from supercells' stresses, with each method on its own lattice. On about 4×4×4 k-points the main method (PBEsol, or RPBE in Fe, Co and Ni) missed 63 measured volumes of solutes and vacancies in elemental metals by just over 25% of their mean size on average, with every clear sign right, which narrowly fails a mark that was set beforehand. It was worst in iron and for both vacancies that were checked, whose contractions came out about twice the measured ones. No compound was checked. The series' departures from straight lines depend on the k-mesh, and are unsure."], "members": [{"member": "B20 CoSi", "PBEsol": 6.9, "r²SCAN": 6.9, "RPBE": 7.2}, {"member": "fluorite-type CoSi2", "PBEsol": 10.6, "r²SCAN": 10.5, "RPBE": 11.1}], "agreement": {"margin": 0.7, "all methods": {"on_each_member's_sign": {"agree": 2, "disagree": 0}, "on_each_pair's_order": {"agree": 1, "disagree": 0}}, "r²SCAN against PBEsol": {"on_each_member's_sign": {"agree": 2, "disagree": 0}, "on_each_pair's_order": {"agree": 1, "disagree": 0}, "mean_difference": -0.05, "mean_absolute_difference_as_percent_of_the_mean_size": 0.6, "mean_absolute_difference_in_changes_between_members_as_percent_of_their_mean_size": 2.7}, "RPBE against PBEsol": {"on_each_member's_sign": {"agree": 2, "disagree": 0}, "on_each_pair's_order": {"agree": 1, "disagree": 0}, "mean_difference": 0.4, "mean_absolute_difference_as_percent_of_the_mean_size": 4.6, "mean_absolute_difference_in_changes_between_members_as_percent_of_their_mean_size": 5.4}}}]}